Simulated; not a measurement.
{"reaction": "TaCl4(hfac) → TaCl4 + hfac", "what": "Loss of hfac from tetrachloro(hexafluoroacetylacetonato)tantalum as a radical, in the gas", "ligands": {"hfac": "hexafluoroacetylacetonato"}, "about": "Each species is calculated as one uncharged molecule in vacuum, in its lowest form found, whatever its form in a real solid, liquid or vapour. Molecules are chosen to fill series, and some have never been made.", "series": ["Loss of X from TaCl4X as a radical, in the gas"], "method": {"program": "The DFT code, in Gaussian basis sets, with all electrons and scalar relativity (X2C).", "structures": "Shapes, conformers and spins were searched with the learned potential OrbMol-v2. The lowest few of each spin were then relaxed in PBE0-D3(BJ), which also gave the harmonic vibrations. That used x2c-TZVPPall on C and H, and the energies' basis on other atoms.", "energies": "Single points on those structures, each with a search for lower electronic states, in x2c-TZVPPall (quadruple zeta from K on) with added diffuse functions, and with no counterpoise correction. Open shells are unrestricted, and so is a singlet where that lowers it. Each species has the spin that is lowest in ωB97M-V, which is the main method. ωB97M(2) is a double hybrid. Its second-order term can fail badly for a partly filled d shell, above all in the first row.", "CCSD(T)": "On restricted Hartree–Fock orbitals, in x2c-TZVPPall, plus MP2's change on going to x2c-QZVPPall with added diffuse functions. Hf to Hg instead have cc-pwCVTZ-PP and cc-pwCVQZ-PP, with core potentials. The valence is correlated, with any shells just under it, and the rest is frozen. It isn't extrapolated to a complete basis.", "thermal_terms": "An ideal gas at 1 bar, of rigid rotors with PBE0-D3(BJ)'s unscaled harmonic vibrations. The entropy of modes under about 100 cm⁻¹ is damped by Grimme's formula. Only one conformer counts, so entropies and free energies of floppy molecules are rough. All the methods share these terms, and the spin–orbit shift.", "charges_and_bond_orders": "Intrinsic charges and spin populations come from the DFT code's own form of intrinsic atomic orbitals, and bond orders are Wiberg–Mayer indices in similar orbitals.", "spin_orbit_coupling": "Its shift is that of self-consistent two-component PBE0, in a triple-zeta basis with spin–orbit core potentials on heavy atoms. A light degenerate radical has its first-order lowering instead, and a free F, Cl or Br atom has its hydride's shift plus that lowering (an atom's from the DFT code's built-in PBE atom)."}, "check_against_measurements": "This reaction counts as unchecked, as the check had too few cases like it. On 30 measured transition metals' bond enthalpies (nearly all to F, Cl or methyl, and none of them to Zr or Hf), ωB97M-V is off by a mean of 18 kJ/mol (4.8%), and passes the marks that were set beforehand.", "check_of_the_search": "Of 139 random reactions that were searched again, with 2.5 times the effort and other random starts, 0 of 263 species and 2 of 32 saddles came out over 4 kJ/mol lower. The largest fall in a barrier was 41 kJ/mol (13%). The reaction enthalpies moved by a mean of 0.1 kJ/mol (0.04%). That leaves out 1 whose repeat hadn't ended.", "products_less_reactants": {"enthalpy_at_298_K_kJ_per_mol": {"ωB97M-V": 389.5, "PBE0-D3(BJ)": 392.3, "r²SCAN-D4": 405.2, "ωB97M(2)": 410.7, "CCSD(T)": 407.1}, "agreement": "The 5 values agree on its sign. They span 21 kJ/mol, or 5% of ωB97M-V's.", "its_parts_kJ_per_mol": {"ωB97M-V electronic energy": 403.5, "spin–orbit shift": -3.6, "PBE0-D3(BJ) zero-point energy": -11.7, "heating to 298 K": 1.3}, "PBE0-D3(BJ)_entropy_at_298_K_J_per_mol_K": 229, "ωB97M-V_Gibbs_energy_at_1_bar_kJ_per_mol": {"298 K": 321, "500 K": 274, "700 K": 227}, "D3(BJ)_dispersion's_part_of_PBE0's_value_kJ_per_mol": 24.5}, "the_broken_bond_in_PBE0-D3(BJ)": {"ligand": "hfac", "binds": "by 2 of its 2 possible donor atoms", "distances_Å": {"Ta–O": [2.097, 2.098]}, "sum_of_those_bonds'_orders": 0.95, "ligand's_intrinsic_charge_e": -0.34, "ligand's_Bader_charge_e": -0.65, "electronic_energy_to_part_the_unrelaxed_fragments_kJ_per_mol": 515, "their_relaxation_afterwards_kJ_per_mol": {"the rest": -72, "the ligand": -37}}, "ceilings_on_the_rate": {"method": "A rough ceiling, as no path was searched: the equilibrium constant, times the rate at which the two products would rejoin if every collision of hard spheres 5 Å across did so, and at most kT/h. A barrier to rejoining, a change of spin or the need to line up makes the real rate lower, perhaps by powers of ten. It's the forward rate alone, in the high-pressure limit, so a small molecule at a reactor's pressure can be far slower, and a surface far faster. The rates aren't checked against measurements, and an error of 10 kJ/mol changes one 8-fold at 300 °C. The methods share their entropies, whose error can be tenfold too, and isn't in the spread.", "200 °C": {"log10_of_the_rate_per_s": {"ωB97M-V": -21.4, "PBE0-D3(BJ)": -21.7, "r²SCAN-D4": -23.1, "ωB97M(2)": -23.7, "CCSD(T)": -23.3}, "spread_across_methods_in_powers_of_ten": 2.3, "in_ωB97M-V": {"set_by": "the products' parting", "ΔH_kJ_per_mol": 388, "log10_of_the_prefactor_of_exp(−ΔH/RT)_per_s": 21.4}}, "300 °C": {"log10_of_the_rate_per_s": {"ωB97M-V": -13.9, "PBE0-D3(BJ)": -14.1, "r²SCAN-D4": -15.3, "ωB97M(2)": -15.8, "CCSD(T)": -15.5}, "spread_across_methods_in_powers_of_ten": 1.9, "in_ωB97M-V": {"set_by": "the products' parting", "ΔH_kJ_per_mol": 387, "log10_of_the_prefactor_of_exp(−ΔH/RT)_per_s": 21.4}}, "400 °C": {"log10_of_the_rate_per_s": {"ωB97M-V": -8.6, "PBE0-D3(BJ)": -8.9, "r²SCAN-D4": -9.9, "ωB97M(2)": -10.3, "CCSD(T)": -10.0}, "spread_across_methods_in_powers_of_ten": 1.6, "in_ωB97M-V": {"set_by": "the products' parting", "ΔH_kJ_per_mol": 386, "log10_of_the_prefactor_of_exp(−ΔH/RT)_per_s": 21.3}}}, "species": [{"species": "TaCl4(hfac)", "name": "tetrachloro(hexafluoroacetylacetonato)tantalum", "formula": "C5HCl4F6O2Ta", "spin": "singlet", "starts_relaxed": {"by the learned potential": 24, "by DFT, until clearly higher": 3}, "in_PBE0-D3(BJ)": {"bonds_to_the_centre": [{"ligand": "Cl", "count": 2, "distances_Å": {"Ta–Cl": 2.319}, "bond_order": 0.93, "relaxed_force_constant_N_per_m": 214, "ligand's_intrinsic_charge_e": -0.31}, {"ligand": "Cl", "count": 2, "distances_Å": {"Ta–Cl": 2.269}, "bond_order": 1.08, "relaxed_force_constant_N_per_m": 269, "ligand's_intrinsic_charge_e": -0.24}, {"ligand": "hfac", "count": 1, "binds": "by 2 of its 2 possible donor atoms", "distances_Å": {"Ta–O": [2.097, 2.098]}, "sum_of_those_bonds'_orders": 0.95, "ligand's_intrinsic_charge_e": -0.34}], "angles_degrees": {"Cl–Ta–Cl": [95, 101, 165], "Cl–Ta–O": [84, 90, 169], "O–Ta–O": [79]}, "centre's_charge_e": {"intrinsic": 1.43, "Bader": 2.78}, "dipole_moment_D": 2.21, "highest_filled_level_eV": -8.79, "orbital_gap_eV": 4.55, "zero_point_energy_kJ_per_mol": 191.4, "entropy_at_298_K_J_per_mol_K": 615, "strongest_harmonic_infrared_bands_[cm⁻¹,km/mol]": [[1216, 432], [1238, 150], [1251, 575], [1276, 486], [1700, 544]], "atoms_Å": "Ta 0.000 0.000 0.000; Cl 0.543 -0.247 -2.240; Cl 2.093 0.599 0.640; Cl -0.954 2.042 -0.260; Cl -0.785 -0.304 2.160; F 1.834 -4.338 -0.617; C 0.780 -4.351 0.192; F 1.209 -4.358 1.449; F 0.097 -5.472 -0.026; C -0.081 -3.104 -0.055; O 0.533 -2.024 0.136; C -1.403 -3.240 -0.449; C -2.176 -2.110 -0.674; C -3.638 -2.256 -1.117; F -4.436 -1.661 -0.237; F -3.807 -1.679 -2.302; F -3.999 -3.533 -1.216; O -1.803 -0.917 -0.555; H -1.828 -4.220 -0.583"}}, {"species": "TaCl4", "name": "tantalum tetrachloride", "formula": "Cl4Ta", "spin": "doublet", "⟨S²⟩_in_ωB97M-V": 0.752, "starts_relaxed": {"by the learned potential": 16, "by DFT, until clearly higher": 5}, "in_PBE0-D3(BJ)": {"bonds_to_the_centre": [{"ligand": "Cl", "count": 4, "distances_Å": {"Ta–Cl": 2.266}, "bond_order": 1.06, "relaxed_force_constant_N_per_m": 278, "ligand's_intrinsic_charge_e": -0.29}], "angles_degrees": {"Cl–Ta–Cl": [103, 124]}, "centre's_charge_e": {"intrinsic": 1.15, "Bader": 2.23}, "centre's_intrinsic_spin_population": 0.91, "dipole_moment_D": 0.0, "highest_filled_level_eV": -5.84, "orbital_gap_eV": 2.72, "zero_point_energy_kJ_per_mol": 12.6, "entropy_at_298_K_J_per_mol_K": 382, "strongest_harmonic_infrared_bands_[cm⁻¹,km/mol]": [[107, 7], [392, 58], [406, 204]], "atoms_Å": "Ta 0.000 0.000 0.000; Cl 0.661 -1.938 -0.971; Cl 1.082 1.975 -0.246; Cl 0.254 -0.437 2.209; Cl -1.998 0.399 -0.992"}}, {"species": "hfac", "name": "the neutral radical of the hexafluoroacetylacetonato ligand", "formula": "C5HF6O2", "smiles": "[O]C(=CC(=O)C(F)(F)F)C(F)(F)F", "spin": "doublet", "⟨S²⟩_in_ωB97M-V": 0.775}], "run_times": ["search over shapes, conformers and spins, with the learned potential OrbMol-v2, 3 runs (5 to 19 atoms): 55 to 92 s each on 4 vCPUs (AMD EPYC).", "PBE0-D3(BJ) relaxations and vibrations, in the DFT code (19 atoms): 1,060 s on 16 vCPUs (AMD EPYC).", "single points in four functionals, with PBE0's charges and bond orders, in the DFT code (19 atoms): 225 s on 16 vCPUs (AMD EPYC).", "PBE0-D3(BJ) relaxations and vibrations, in the DFT code (5 atoms): 1,761 s on 4 vCPUs (AMD EPYC).", "single points in four functionals, with PBE0's charges and bond orders, in the DFT code (5 atoms): 140 s on 4 vCPUs (AMD EPYC).", "PBE0-D3(BJ) relaxations and vibrations, in the DFT code (14 atoms): 222 s on 8 vCPUs (AMD EPYC).", "single points in four functionals, with PBE0's charges and bond orders, in the DFT code (14 atoms): 73 s on 8 vCPUs (AMD EPYC).", "PBE0 single points without and with spin–orbit coupling, in the DFT code, 2 runs (14 to 19 atoms): 61 to 154 s each on 8 vCPUs (AMD EPYC).", "CCSD(T) in a triple-zeta basis, and MP2 in a quadruple-zeta one, in the DFT code (19 atoms): 75 s on one H200.", "PBE0 single points without and with spin–orbit coupling, in the DFT code (5 atoms): 47 s on 4 vCPUs (AMD EPYC).", "CCSD(T) in a triple-zeta basis, and MP2 in a quadruple-zeta one, in the DFT code (5 atoms): 214 s on 16 vCPUs (AMD EPYC).", "CCSD(T) in a triple-zeta basis, and MP2 in a quadruple-zeta one, in the DFT code (14 atoms): 47 s on one H100.", "PBE0-D3(BJ) single points of the two unrelaxed fragments, in the DFT code (14 atoms): 37 s on 8 vCPUs (AMD EPYC)."]}